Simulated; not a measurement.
{"formula": "Ac2P3N7", "space_group": "C2/c", "property": "spin–orbit splittings at the band edges", "method": {"name": "r²SCAN with spin–orbit coupling", "program": "dft", "known_error": "In our tests on 11 semiconductors with no atom heavier than tellurium, r²SCAN's split-off energies were typically 5% under the measured ones (in Carrier and Wei, arXiv:cond-mat/0403409), while its gaps are usually too narrow, and its spin splittings have had only one test against measurement (Sakano et al., arXiv:1205.3005)."}, "notes": ["The bands, and so the gap, were made self-consistent with spin–orbit coupling, with no atom moved.", "The crystal has an inversion, which with time reversal keeps every level twofold, so no band's spins are split.", "Coordinates of k are in the reciprocal axes of the conventional cell.", "The remaining notes are on the crystal's structure and ground state.", "The gap in r²SCAN is typically 20 to 30% too narrow, by our tests."], "values": {"r²SCAN_gap_without_the_coupling_eV": 3.45, "r²SCAN_gap_with_the_coupling_eV": 3.44, "valence_top_at": "near k = (0.09, 0.61, −0.13)", "conduction_bottom_at": "near k = (0.02, 0, −0.35)", "valence_spin_splitting_meV": 0, "valence_spin_splitting_coefficient_α_eV_Å": 0, "conduction_spin_splitting_meV": 0, "conduction_spin_splitting_coefficient_α_eV_Å": 0}, "structure": {"cell": {"a": 7.937, "b": 10.694, "c": 7.9, "beta": 110.74}, "sites": [["Ac", "8f", 0.2294, 0.0442, 0.478], ["P", "4e", 0, 0.745, 0.25], ["P", "8f", 0.1156, 0.271, 0.1335], ["N", "4e", 0, 0.3397, 0.25], ["N", "8f", 0.0308, 0.3427, 0.9306], ["N", "8f", 0.1085, 0.124, 0.1329], ["N", "8f", 0.1776, 0.1656, 0.7716]], "relaxed_in": "r²SCAN", "starting_structure": "a guess, made by putting other elements into another crystal's structure, and relaxing or resizing it with learned potentials"}, "ground_state": {"method": "r²SCAN", "program": "dft", "energy_above_hull_meV_per_atom": 0, "magnetic_order": "none"}, "notes_on_the_results": {"notes": ["Without the coupling, neither edge is a threefold level that lies clear of the other bands, so no split-off energy is given."]}, "run_times": {"this_property": ["r²SCAN+SOC single point with band energies (24 atoms, 32 k-points, with a search for the band edges over many further k-points): 17 min on 16 vCPUs (Intel Xeon)."]}}